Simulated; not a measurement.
{"formula": "CsSr2GaO4", "space_group": "Cmcm", "property": "relaxed structure and formation energy", "method": {"name": "r²SCAN", "program": "dft", "known_error": "On oxides and halides in our tests, it missed measured formation enthalpies by 0.07 eV per atom and volumes by 1% on average. Its competing phases and elements may have used any of our builds. Put on one zero, their energies agreed within 0.13 meV per atom in nine of ten, but about one magnetic run in fifty ended in another state."}, "notes": ["A learned potential took the relaxation's first steps, and DFT finished it. No distortion of lower symmetry was looked for, except any that an order of spins or orbitals brings, so the crystal may be unstable against one.", "The hull is built from a list of measured and predicted phases of these elements, in the same method. Most of those were relaxed by a learned potential and then loosely by DFT, which in a few left the potential's cell as it was.", "A label such as O1 counts that element's sites, in the structure's order.", "The formation energy is relative to bcc Cs, fcc Sr (ferromagnetic in r²SCAN, unlike the real metal; the moments lower that metal by about 8 meV per Sr atom), α-Ga and O₂ molecules.", "Our list of phases has no other structure of this formula, so none was compared.", "The gap in r²SCAN is typically 20 to 30% too narrow, by our tests."], "values": {"formation_energy_eV_per_atom": -2.442, "energy_above_hull_meV_per_atom": 43, "cohesive_energy_eV_per_atom": 4.75, "band_gap_eV": 3.01, "gap_is_direct": false, "least_direct_gap_eV": 3.08, "density_g_per_cm3": 5.13, "volume_Å3_per_atom": 17.86, "magnetic_order": "none", "dimensions_of_bonding": 3, "is_polar": false, "nearest_neighbours_Å": {"Ga–O": 1.82, "Sr–O": 2.48, "Cs–O": 3.16}, "neighbours": {"Cs": "8 O (2 at 3.16, 4 at 3.24 and 2 at 3.28 Å) [1 more O at 3.95 Å]", "Sr": "6 O at 2.48 to 2.65 Å [SrO₆ octahedron, angles 69 to 107°]", "Ga": "4 O (2 at 1.82 and 2 at 2.00 Å) [GaO₄, with angles of 102, 124 and 126°]", "O1": "4 Sr at 2.49 Å and 2 Cs at 3.28 Å", "O2": "2 Ga at 2.00 Å (124° apart), 2 Sr at 2.65 Å and 2 Cs at 3.16 Å", "O3": "1 Ga at 1.82 Å, 3 Sr (1 at 2.48 and 2 at 2.58 Å) and 2 Cs at 3.24 Å"}, "shortest_distances_of_other_pairs_Å": {"Sr–Ga": 3.27, "Cs–Ga": 3.49, "Sr–Sr": 3.51, "Cs–Cs": 3.53, "Ga–Ga": 3.53, "Cs–Sr": 3.99}, "lowest_mixture_of_other_formulas": [{"formula": "SrO", "space_group": "Fm-3m", "share_of_atoms": 0.5, "formation_energy_eV_per_atom": -2.976, "structure_is_from": "the Materials Project"}, {"formula": "CsGaO2", "space_group": "Cmce", "share_of_atoms": 0.5, "formation_energy_eV_per_atom": -1.995, "structure_is_by_analogy": true}], "energy_above_that_mixture_meV_per_atom": 43}, "structure": {"cell": {"a": 3.529, "b": 13.124, "c": 12.342}, "sites": [["Cs", "4c", 0, 0.0838, 0.25], ["Sr", "8f", 0, 0.3705, 0.0355], ["Ga", "4c", 0, 0.813, 0.25], ["O", "4a", 0, 0, 0], ["O", "4c", 0, 0.3844, 0.25], ["O", "8f", 0, 0.25, 0.619]], "relaxed_in": "r²SCAN", "before_relaxation": {"source": "a calculated one from the Alexandria database", "space_group": "Cmcm", "cell": {"a": 3.572, "b": 13.257, "c": 12.473}, "sites": [["Cs", "4c", 0, 0.0814, 0.25], ["Sr", "8f", 0, 0.3704, 0.0362], ["Ga", "4c", 0, 0.8109, 0.25], ["O", "4a", 0, 0, 0], ["O", "4c", 0, 0.3845, 0.25], ["O", "8f", 0, 0.2508, 0.6184]]}}, "notes_on_the_results": {"notes": ["Through its 6 O, Sr shares edges with 5 Sr and 2 Ga, and corners with 3 Sr (Sr–O–Sr 172 to 180°) and 1 Ga. Through its 4 O, Ga shares edges with 4 Sr, and corners with 2 Sr and 2 Ga (Ga–O–Ga 124°). That count leaves out Cs.", "No moments survive from a start with parallel spins.", "The band gap is indirect, from the zone-boundary point k = (0, 1, 0) to Γ. The least direct gap lies at Γ. Here k is in the reciprocal axes of the conventional cell."]}, "run_times": {"relaxation_and_ground_state": ["The learned potential PET-MAD, first guess at the structure, which DFT may not use (16 atoms): 11 s on 4 vCPUs (AMD EPYC).", "r²SCAN single point (16 atoms, 48 k-points, spin-polarised): 27 s on 4 vCPUs (Intel Xeon).", "r²SCAN single point (16 atoms, 225 k-points): 11 s on 16 vCPUs (Intel Xeon).", "r²SCAN relaxation (16 atoms, 48 k-points, 5 steps): 12 s on 16 vCPUs (Intel Xeon).", "r²SCAN single point with band energies (16 atoms, 48 k-points, bands at 51 k-points): 13 s on 16 vCPUs (Intel Xeon).", "r²SCAN single point with band energies, 2 runs (16 atoms, 48 k-points): 18 s (bands at 7 k-points) and 33 s (bands at 13 k-points) on 4 vCPUs (Intel Xeon).", "Together these used 16 vCPU-minutes."]}}